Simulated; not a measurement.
{"formula": "Ag2CdZn3Ga2S8", "space_group": "P1", "property": "relaxed structure and formation energy", "method": {"name": "r²SCAN", "program": "dft", "known_error": "On compounds other than oxides and halides in our tests, it missed measured formation enthalpies by 0.06 eV per atom and volumes by 1.6% on average. Its competing phases and elements may have used any of our builds. Put on one zero, their energies agreed within 0.13 meV per atom in nine of ten, but about one magnetic run in fifty ended in another state."}, "notes": ["A learned potential took the relaxation's first steps, and DFT finished it. No distortion of lower symmetry was looked for, except any that an order of spins or orbitals brings, so the crystal may be unstable against one.", "The hull is built from a list of measured and predicted phases of these elements, in the same method. Most of those were relaxed by a learned potential and then loosely by DFT, which in a few left the potential's cell as it was.", "In our tests the cohesive energies of 22 transition metals missed by 0.4 eV per atom on average, and a compound carries its elements' errors in proportion.", "A label such as Ag1 counts that element's sites, in the structure's order.", "Our list of phases has no other structure of this formula, so none was compared.", "The relaxed crystal is itself among the listed phases, one from the Materials Project.", "r²SCAN puts Cu's and Ag's filled d levels too high, so such a compound's gap is typically 0.6 to 1.1 eV too narrow, and can close."], "structure": {"cell": {"a": 6.421, "b": 6.683, "c": 7.917, "alpha": 90.15, "beta": 90.03, "gamma": 89.86}, "sites": [["Ag", "1a", 0, 0, 0], ["Ag", "1a", 0.4882, 0.3203, 0.515], ["Cd", "1a", 0.9903, 0.4999, 0.2605], ["Zn", "1a", 0.4889, 0.8412, 0.2557], ["Zn", "1a", 0.4868, 0.833, 0.7584], ["Zn", "1a", 0.9888, 0.4995, 0.7581], ["Ga", "1a", 0.4896, 0.3445, 1.0032], ["Ga", "1a", 0.985, 0.9879, 0.5137], ["S", "1a", 0.3424, 0.9647, 0.5087], ["S", "1a", 0.3532, 0.5067, 0.775], ["S", "1a", 0.3851, 0.5047, 0.2431], ["S", "1a", 0.3915, 0.0129, 0.0058], ["S", "1a", 0.8438, 0.3524, 0.9934], ["S", "1a", 0.8523, 0.8547, 0.2726], ["S", "1a", 0.8528, 0.823, 0.7412], ["S", "1a", 0.8839, 0.3138, 0.5241]], "relaxed_in": "r²SCAN", "before_relaxation": {"source": "a calculated one from the Materials Project", "space_group": "P1", "cell": {"a": 6.476, "b": 6.771, "c": 8.004, "alpha": 90.2, "beta": 90.02, "gamma": 90.07}, "sites": [["Ag", "1a", 0, 0, 0], ["Ag", "1a", 0.4953, 0.3259, 0.5052], ["Cd", "1a", 0.9935, 0.4962, 0.254], ["Zn", "1a", 0.4941, 0.837, 0.2515], ["Zn", "1a", 0.4952, 0.8319, 0.7529], ["Zn", "1a", 0.9957, 0.4986, 0.7514], ["Ga", "1a", 0.4944, 0.3398, 0.9975], ["Ga", "1a", 0.9951, 0.9869, 0.5074], ["S", "1a", 0.3533, 0.9693, 0.5029], ["S", "1a", 0.3619, 0.5046, 0.7687], ["S", "1a", 0.3885, 0.503, 0.236], ["S", "1a", 0.3946, 0.0094, 0.0016], ["S", "1a", 0.8497, 0.3487, 0.9868], ["S", "1a", 0.8585, 0.8493, 0.269], ["S", "1a", 0.8637, 0.8226, 0.7361], ["S", "1a", 0.8903, 0.3108, 0.5177]]}}, "values": {"formation_energy_eV_per_atom": -0.778, "energy_above_hull_meV_per_atom": 8, "cohesive_energy_eV_per_atom": 3.31, "band_gap_eV": 2.0, "gap_is_direct": true, "least_direct_gap_eV": 2.0, "density_g_per_cm3": 4.5, "volume_Å3_per_atom": 21.23, "magnetic_order": "none", "dimensions_of_bonding": 3, "is_polar": true, "nearest_neighbours_Å": {"Ga–S": 2.27, "Zn–S": 2.31, "Cd–S": 2.51, "Ag–S": 2.52}, "neighbours": {"Ag1 and Ag2": "4 S at 2.52 to 2.57 Å [AgS₄ tetrahedron, angles 103 to 114°]", "Cd": "4 S (1 at 2.51, 2 at 2.53 and 1 at 2.54 Å) [CdS₄ tetrahedron, angles 105 to 114°]", "Zn1 and Zn2": "4 S at 2.34 to 2.38 Å [ZnS₄ tetrahedron, angles 105 to 116°]", "Zn3": "4 S (1 at 2.31, 2 at 2.33 and 1 at 2.34 Å) [ZnS₄ tetrahedron]", "Ga1 and Ga2": "4 S at 2.27 to 2.31 Å [GaS₄ tetrahedron]", "S1, S2, S4 and S7": "1 Ga at 2.28 to 2.31 Å, 2 Zn at 2.33 to 2.38 Å and 1 Ag at 2.52 to 2.56 Å", "S3, S5, S6 and S8": "1 Ga at 2.27 to 2.28 Å, 1 Zn at 2.31 to 2.35 Å, 1 Cd at 2.51 to 2.54 Å and 1 Ag at 2.54 to 2.57 Å"}, "shortest_distances_of_other_pairs_Å": {"Ag–Zn": 3.79, "Zn–Ga": 3.8, "Cd–Ga": 3.82, "Ag–Ga": 3.85, "Zn–Zn": 3.9, "Ag–Cd": 3.92, "Cd–Zn": 3.94}, "lowest_mixture_of_other_formulas": [{"formula": "ZnS", "space_group": "F-43m", "share_of_atoms": 0.375, "formation_energy_eV_per_atom": -0.982, "structure_is_from": "the Materials Project"}, {"formula": "AgGaS2", "space_group": "I-42d", "share_of_atoms": 0.375, "formation_energy_eV_per_atom": -0.634, "structure_is_from": "the Materials Project"}, {"formula": "AgCd2GaS4", "space_group": "Pmn2_1", "share_of_atoms": 0.25, "formation_energy_eV_per_atom": -0.723, "structure_is_from": "the Materials Project"}], "energy_above_that_mixture_meV_per_atom": 8}, "notes_on_the_results": {"notes": ["Through its 4 S, each Ag shares corners with 2 Cd, 6 Zn and 4 Ga. Through its 4 S, Cd shares corners with 4 Ag, 4 Zn and 4 Ga. Through their 4 S, Zn1 and Zn3 each share corners with 4 Ag, 2 Cd, 2 Zn (Zn–S–Zn 112 to 115°) and 4 Ga. Through its 4 S, Zn2 shares corners with 4 Ag, 4 Zn (Zn–S–Zn 112 to 115°) and 4 Ga. Through its 4 S, each Ga shares corners with 4 Ag, 2 Cd and 6 Zn.", "The formation energy is relative to fcc Ag, hcp Cd, hcp Zn, α-Ga and orthorhombic S₈.", "No moments survive from a start with parallel spins.", "The band gap is direct, at Γ."]}, "run_times": {"relaxation_and_ground_state": ["The learned potential PET-MAD, first guess at the structure, which DFT may not use (16 atoms): 22 s on 4 vCPUs (AMD EPYC).", "r²SCAN single point (16 atoms, 36 k-points, spin-polarised): 33 s on 4 vCPUs (Intel Xeon 6975P-C).", "r²SCAN single point (16 atoms, 108 k-points): 13 s on 16 vCPUs (AMD EPYC).", "r²SCAN relaxation (16 atoms, 36 k-points, 4 steps): 25 s on 4 vCPUs (Intel Xeon 6975P-C).", "r²SCAN single point with band energies (16 atoms, 36 k-points, bands at 104 k-points): 22 s on 16 vCPUs (AMD EPYC).", "r²SCAN single point with band energies, 2 runs (16 atoms, 36 k-points, bands at 15 k-points): 28 to 30 s each on 4 vCPUs (AMD EPYC).", "Together these used 19 vCPU-minutes."]}}